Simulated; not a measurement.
{"formula": "Zn2SnSiAs4", "space_group": "I-4", "property": "core-level shift in X-ray photoemission", "of": {"line": "Si 2p", "reference": "silicon, in space group 227"}, "method": {"name": "r²SCAN without spin–orbit coupling, with a core electron taken out of one atom in a supercell of 64 atoms, and the valence electrons relaxed (ΔSCF). Our own script subtracts the reference crystal's result", "program": "VASP 6.6.1, with our DFT code and pydefect 0.10.1 for a charged supercell's images", "known_error": "In our tests on 31 lines of mostly covalent crystals with a gap and no oxygen or halogen, it missed the measured shifts by 0.3 eV on average, usually too high, and by about 0.9 in diamond, AlN and ZnS, while in ionic oxides most shifts were about 1 eV too high."}, "notes": ["The hole leaves the supercell charged. The screening part includes a correction of +0.15 eV for its periodic images, with the electrons' permittivity of 12.1 to 12.2 that our DFT code gives in r²SCAN.", "Counted from the valence band's top, as the known error's measurements of such crystals are too, a shift tells as much of that top as of the atom's charge. Counted from the Fermi level, as most spectra are, the line would lie higher by up to that top's real distance from the conduction band. The top is r²SCAN's, whose error differs between kinds of state, so a small shift between two crystals with unlike tops may be the functional's.", "The reference is counted from its valence band's top, so the shift is higher than it would be from its Fermi level, by up to its gap. The reference's hole is corrected for its periodic images, and that is subtracted with it.", "A positive shift is a higher binding energy than the reference's. The initial-state part is from the level's depth in the ground state, and the screening part is positive where the hole is screened less well than in the reference. Satellites, vibrations and surfaces are left out.", "The level's depth is from the crystal's own cell, and the screening part from two runs of the supercell with the same settings, with the hole and without. There the hole's atom is a species of its own, and the others may have softer PAW files.", "The reference was calculated at its measured structure."], "values": {"binding_energy_from_the_valence_band_top_eV": 99.97, "binding_energy_shift_eV": 1.18, "initial_state_part_eV": 1.24, "screening_part_eV": -0.06, "counted_from": "the valence band's top", "reference_counted_from": "the valence band's top"}, "structure": {"cell": {"a": 5.733, "c": 11.356}, "sites": [["Zn", "2a", 0, 0, 0], ["Zn", "2c", 0, 0.5, 0.25], ["Sn", "2b", 0, 0, 0.5], ["Si", "2d", 0, 0.5, 0.75], ["As", "8g", 0.2297, 0.2454, 0.8672]], "relaxed_in": "r²SCAN", "starting_structure": "a calculated one from the Open Quantum Materials Database"}, "ground_state": {"method": "r²SCAN", "program": "our DFT code", "energy_above_hull_meV_per_atom": 7, "magnetic_order": "none"}, "notes_on_the_results": {"notes": ["The remaining notes are on the crystal's structure and ground state.", "At its size, the gap in r²SCAN is typically 20 to 40% too narrow, by our tests, and can be under half the real one."]}, "run_times": {"this_property": ["Our DFT code, r²SCAN DFPT permittivity and Born charges with their ground state (8 atoms, 200 k-points, further k-points of its own for the field's response): 54 s on 16 vCPUs (AMD EPYC).", "Our DFT code, r²SCAN DFPT permittivity and Born charges with their ground state (2 atoms, 9×9×9 k-mesh, further k-points of its own for the field's response): 3 s on 4 vCPUs (AMD EPYC).", "pydefect, image-charge correction, 2 runs: 1 to 2 s each on 4 vCPUs.", "Its runs, timed or not, include those on its reference."]}}